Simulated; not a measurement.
{"formula": "FeSbO4", "space_group": "I-4m2", "property": "magnetocrystalline anisotropy and orbital moments", "method": {"name": "r²SCAN with spin–orbit coupling, in the projected form, by second variation", "program": "dft", "known_error": "On insulators with first-row d³ or high-spin d⁵ ions in our tests, it missed the measured anisotropy by up to 0.35 meV per magnetic atom. On eight of those in the DFT code, second variation missed by up to 0.13 meV, which was half of that crystal's measured value, and gave the wrong sign for one with a tiny anisotropy. r²SCAN has no unique form for spins that can tilt. On 60 random magnets with small cells, in the DFT code but with older PAW data and coarser k-meshes, the spin–orbit part in its multicollinear form, which we trust less, differed from the projected form's by a median of 21%, and had the other sign for 6. In the projected form, second variation came within 10% of self-consistent runs for 56 of the 58 of those that had both."}, "notes": ["In the calculated order, spins are opposed in all of the Fe–Fe pairs at 3.88 Å and in none at 5.49 Å. The real crystal's pattern can be another.", "The anisotropy is for 0 K, and includes the dipolar energy. We haven't tested the orbital moments against measurements.", "An element's sites are numbered as they come in the structure.", "The remaining notes are on the crystal's structure and ground state.", "In our tests on oxides, the gap in r²SCAN with a U missed measured ones by 0.5 eV on average, and was about as often too wide as too narrow.", "r²SCAN+U can choose the wrong magnetic order, or give one to a crystal that really has none."], "caution": "The crystal's structure or ground state is in some doubt; see the notes after the results.", "structure": {"cell": {"a": 3.884, "c": 9.873}, "sites": [["Fe", "2a", 0, 0, 0], ["Sb", "2c", 0, 0.5, 0.25], ["O", "4e", 0, 0, 0.2108], ["O", "4f", 0, 0.5, 0.0517]], "relaxed_in": "r²SCAN+U (U = 2.5 eV on Fe)", "starting_structure": "a calculated one from the Alexandria database"}, "values": {"anisotropy_constant_MJ_per_m3": 0.47, "anisotropy_energy_meV_per_magnetic_atom": 0.22, "easy_axis": "c", "hard_axis": "[1 −1 0]", "direction_is_clear_of_the_known_error": false, "orbital_moments_μB": {"spins along c": {"Fe": 0.018}, "spins along [110]": {"Fe": 0.015}}}, "ground_state": {"method": "r²SCAN+U", "program": "dft", "energy_above_hull_meV_per_atom": 48, "magnetic_order": "antiferromagnetic"}, "notes_on_the_results": {"notes": ["Spin–orbit coupling is added to the collinear state by second variation. In r²SCAN the spin moments within atomic spheres are Fe ±3.85, O1 ±0.08 μB. This calculation leaves out the U, so its moments and gap differ from the ground state's. Without spin–orbit coupling, and on a rough k-mesh, the gap is about 2.4 eV.", "The easiest direction comes out as c. Spins along [110] cost 0.219 meV per magnetic atom more, and along [1 −1 0], the hardest, 0.226. The barrier between the first two is K = 0.47 MJ/m³. In our tests on insulators semilocal functionals have missed by as much as this K, so which direction is easiest is in some doubt. The order has less symmetry than the crystal, and this is for the domain whose spins are reversed by the shortest step along [1 −1 1] and kept by that along [111].", "In meV per magnetic atom, the energy along [110] less that along c is made of +0.181 from spin–orbit coupling in second variation and +0.038 from the dipolar fields between the atoms (without a sample's shape). Half the change in each element's spin–orbit energy is Fe +0.096, Sb +0.048, O +0.036. That splits what two elements cause together equally between them, and would add up to the first part if second order were exact.", "Orbital moments are means over a site's atoms, projected on orthogonalised (Löwdin) atomic orbitals, in second variation, and positive where parallel to the atom's spin.", "The dipolar part is summed over the spin density of the run without spin–orbit coupling. It leaves out each atom's field on itself, taking an atom to be all the points that lie nearest to it. With touching spheres as the atoms, it would be +0.039 meV per magnetic atom, in place of +0.038.", "In its projected form, r²SCAN sees the spin density only along the direction that is being tested, so a tilt of the spins away from that direction has no exchange field.", "The finest k-mesh has 720 points, with a smearing of 0.05 eV. The directions are compared by their free energies at that smearing. The PAW data and the cutoff, of 594 eV, are the defaults of the DFT code.", "The remaining notes are on the crystal's structure and ground state.", "The crystal lies 48 meV per atom above another structure of this formula, one from the Materials Project in space group I4_1md."]}, "run_times": {"this_property": ["r²SCAN single point (12 atoms, 90 k-points, spin-polarised): 14 s on 4 vCPUs (Intel Xeon).", "NumPy and SciPy, dipolar sum over the spin density: 5 s on 4 vCPUs (Intel Xeon).", "r²SCAN single point with force-theorem magnetic anisotropy, continued from the converged state (12 atoms, 90 k-points, 720-point k-mesh for the non-self-consistent bands, spin-polarised): 2.5 min on 4 vCPUs (Intel Xeon).", "Together these used 11 vCPU-minutes."]}}